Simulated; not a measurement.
{"property": "core-level binding energies and their shifts (XPS)", "surface": "bare Ir(111)", "species": "BH3 (borane), after a reaction on the surface. It is split into BH (bonded to the surface's Ir) and 2 × H (bonded to the surface's Ir). Within the adsorbate 2 B–H bonds opened.", "structure_from": "r²SCAN+rVV10 in our DFT code relaxed it, after a search with a learned potential. That search was for the whole adsorbate and met this product on the way, so other products may lie lower, and the barrier to it wasn't calculated. In that functional it lies at -3.41 eV from the clean slab and the free adsorbate.", "series": ["Core levels of the products of the adsorption of compounds of B on bare Ir(111), changing the ligands", "Core levels of the products of the adsorption of the compounds MH3 on bare Ir(111), changing the central atom M", "Core levels of the products of the adsorption of BH3 on the close-packed faces of bare metals, changing the metal"], "slab": "The slab was cut from the bulk crystal, with 4 atomic layers. The lowest 2 are held at the bulk's places. Here its cell has 64 Ir, B and 3 H in all, on 1.02 nm², which makes 0.98 of the added species per nm².", "definition": "A binding energy is the energy that takes one electron out of that atom's core shell, with the other electrons relaxed and the nuclei held, as in the main line of an X-ray photoelectron spectrum (XPS). It counts from the Fermi level. For a shift from a gas, the clean face's work function is added. A shift is this line less the other, so that a positive one is a higher binding energy. Its initial-state part is the change in the depth of the shell's Kohn–Sham level without a hole, and its final-state part is the rest, which is negative where the hole is better screened. Satellites, multiplets and vibrations are left out.", "method": "Plane-wave PAW DFT in VASP 6.6.1, in r²SCAN, RPBE and PBEsol, all on that one structure, with a cutoff of 450 eV, real-space projectors, Gaussian smearing of 0.15 eV, a shifted 3×3 mesh, and the Coulomb kernel cut off across the vacuum. The PAW files are Ir, B and H. Each energy is the difference of two self-consistent total energies, with and without the hole (ΔSCF). The hole is spherical and has no spin, and the rest of the core is frozen. The runs have no spin. The electron goes to the Fermi level. Our own classical correction, for a charge and its mirror image with the calculated dipole, takes out the repulsion of the hole's periodic images. Charges are Bader's, from critic2, and count the hole's own. They're only a rough guide to a shift, since a hole makes its atom's basin swell, and the border between two atoms of one element moves easily. So a species' gain of Bader electrons overstates what the hole draws from the slab, most of all where its atom is bonded to the surface. A bond here is a distance within about 0.4 Å of the sum of two covalent radii.", "scale": "The calculation gives only differences, so each functional is made to match one measured line of each element, which no shift depends on: B 1s at 199.98 eV in BCl3 gas (as given by Beach, 1985); Ir 4f7/2 at 60.8 eV from the Fermi level in iridium (as given by the X-Ray Data Booklet).", "known_errors": "Our lab check was on faces of metals, clean and with atoms or small molecules. r²SCAN missed 19 measured shifts of the substrate's own top atoms by 0.07 eV on average, or 20% of their mean size (RPBE by 0.06 eV and PBEsol by 0.06 eV), and by 0.1 at most, and had the right sign in 15 of the 15 of 0.2 eV or more. It missed 34 binding energies by 0.20 eV on average, or 0.05% (RPBE by 0.26 eV and PBEsol by 0.27 eV), and by 0.7 at most. In a change of those from one species or surface to another it missed by 0.29 eV, or 23% of the changes' mean size. That met our own marks. It had no case like this one, with such a species on this sort of substrate, so these values' errors may be larger. On the molecules by which we chose the PAW files, r²SCAN's shifts differed on average from those of all-electron PySCF, whose whole core relaxes, by 0.10 eV for B (3%; 5 molecules; 0.12 eV in the final-state part alone). No all-electron calculation has tested the frozen core of Ir. In tests on Al, Cu or Ru, a line moved by 0.02 eV on average and 0.07 at most with the holes twice as far apart, at the same coverage (6 holes, in PBEsol); by 0.01 eV on average and 0.02 at most with a finer k-mesh (6 holes, in PBEsol); by 0.04 eV on average and 0.14 at most with a cutoff of 600 eV and exact projectors (6 holes, in r²SCAN). At the top of a tall species the holes' distance moved one by 0.11 eV. No thicker slab of a metal was tested. No shift of a surface species from a free molecule was checked against measurements, and such a one also has the error of the face's vacuum level. The lines are for this coverage, and include the field of the species in the other cells. In three PBEsol tests outside metals, a quarter of the coverage moved a line by 0.14 to 0.37 eV, or 14 to 27% of the species' change to the vacuum level. A line also depends on its structure: bonds 0.02 Å shorter moved one molecule's Hf 4f by 0.22 eV.", "substrate": {"about": "Its own lines are of a hole in a supercell of 64 atoms of the bulk crystal, at the slab's calculated lattice. The scales' crystals have lattices of their own, so even a pure metal's line can differ a little from the one that sets its scale.", "binding_energy_eV": {"Ir 4f7/2": {"r²SCAN": 60.81, "RPBE": 60.81, "PBEsol": 60.81}}, "clean_face's_work_function_eV": {"r²SCAN": 5.56, "RPBE": 5.35, "PBEsol": 5.64}, "work_function_with_the_species_in_r²SCAN_eV": 5.43}, "lines": [{"line": "B 1s", "atom": "B1", "which_is": "B in BH, bonded to H, and to 3 Ir of the surface", "atoms_like_it_with_itself": 1, "bond_lengths_ang": {"H": [1.19], "surface Ir": [2.1, 2.13, 2.14]}, "height_over_the_clean_face's_outermost_heavy_atom_ang": 1.5, "binding_energy_eV": {"r²SCAN": 188.43, "RPBE": 188.8, "PBEsol": 188.75}, "shifts": [{"from": "free BH3's B bonded to 3 H", "eV": {"r²SCAN": -3.84, "RPBE": -4.08, "PBEsol": -3.8}, "initial-state_part_in_r²SCAN_eV": 1.25, "final-state_part_in_r²SCAN_eV": -5.09}], "in_r²SCAN": {"bader_charge_without_and_with_the_hole_e": [1.02, -0.33], "species'_gain_of_bader_electrons_with_the_hole": 1.65, "correction_for_the_hole's_images_already_included_eV": 0.0}}, {"line": "Ir 4f7/2", "atom": "Ir2", "which_is": "surface Ir bonded to H and 9 Ir, and to B of the species", "atoms_like_it_with_itself": 2, "bond_lengths_ang": {"H": [1.58], "Ir": "2.69 to 2.82", "species B": [2.13]}, "height_over_the_clean_face's_outermost_heavy_atom_ang": 0.1, "binding_energy_eV": {"r²SCAN": 60.75, "RPBE": 60.73, "PBEsol": 60.7}, "shifts": [{"from": "the substrate's own line", "eV": {"r²SCAN": -0.06, "RPBE": -0.08, "PBEsol": -0.11}, "initial-state_part_in_r²SCAN_eV": -0.32, "final-state_part_in_r²SCAN_eV": 0.26}], "in_r²SCAN": {"bader_charge_without_and_with_the_hole_e": [-0.16, -0.32], "correction_for_the_hole's_images_already_included_eV": 0.0}}, {"line": "Ir 4f7/2", "atom": "Ir3", "which_is": "surface Ir bonded to 9 Ir, and to B of the species", "atoms_like_it_with_itself": 1, "bond_lengths_ang": {"Ir": "2.66 to 2.80", "species B": [2.1]}, "height_over_the_clean_face's_outermost_heavy_atom_ang": 0.1, "binding_energy_eV": {"r²SCAN": 60.4, "RPBE": 60.4, "PBEsol": 60.4}, "shifts": [{"from": "the substrate's own line", "eV": {"r²SCAN": -0.41, "RPBE": -0.41, "PBEsol": -0.41}, "initial-state_part_in_r²SCAN_eV": -0.49, "final-state_part_in_r²SCAN_eV": 0.08}], "in_r²SCAN": {"bader_charge_without_and_with_the_hole_e": [-0.2, -0.34], "correction_for_the_hole's_images_already_included_eV": 0.0}}], "agreement_of_the_functionals": {"shifts_whose_sign_they_agree_on": 2, "shifts_whose_sign_they_disagree_on": 0, "other_shifts_within_0.1_eV_of_zero_in_one_or_more": 1, "their_mean_span": "0.11 eV, or 8% of the shifts' mean size"}, "clean_face's_top_atoms'_binding_energies_in_r²SCAN_eV": ["Ir bonded to 9 Ir, 0.0 Å deep: 60.34", "Ir bonded to 12 Ir, 2.2 Å deep: 60.96"], "structure": {"about": "In Å, with z along the outward normal. The atoms with lines are numbered, and the rest of the species and the slab's nearest atoms follow.", "cell_ang": [[10.844, 0.0, 0.0], [-5.422, 9.391, 0.0], [0.0, 0.0, 20.0]], "atoms": ["B1 0.00 0.00 0.00", "Ir2 -0.08 1.66 -1.34", "Ir3 1.32 -0.77 -1.44", "H 0.14 -0.08 1.18", "H -0.09 2.05 0.19", "H -1.81 -0.95 0.19", "Ir -1.47 -0.76 -1.34", "Ir 2.64 -3.08 -1.50", "Ir 3.99 -0.74 -1.50", "Ir 1.29 3.97 -1.51", "Ir -1.44 3.98 -1.50", "Ir 1.28 -2.30 -3.68", "Ir 2.63 0.04 -3.68", "Ir -0.07 0.04 -3.66", "Ir -0.07 -3.12 -1.50", "Ir 2.67 1.62 -1.50", "Ir -2.83 1.63 -1.50", "Ir -1.42 2.37 -3.66", "Ir 1.27 2.37 -3.66"]}, "run_times": ["the ground state of a slab in VASP, in PBEsol and then RPBE and then r²SCAN (68 atoms): 1,518 s on 16 vCPUs (AMD EPYC).", "a core hole of a slab in VASP, in PBEsol and then RPBE and then r²SCAN, 3 runs (68 atoms): 1,461 to 2,198 s each on 16 vCPUs (AMD EPYC, Intel Xeon)."]}